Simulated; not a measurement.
{"formula": "Ta2W2Ru", "space_group": "I4/mmm", "property": "electric field gradients and quadrupole couplings", "method": {"name": "r²SCAN", "program": "dft", "known_error": "In our tests on 74 crystals, 83 quadrupole couplings of various elements lay typically 10% from the measured ones, and within 25% four times in five, though small ones can be far off."}, "notes": ["The gradients are for atoms at rest. Vzz is the tensor's principal value of largest size. A coupling is the size of eQVzz/h, for the isotope's tabulated quadrupole moment Q (Stone, IAEA, INDC(NDS)-0833, 2021).", "Spin–orbit coupling is left out, which can move the gradients at and beside Ta and W. In our tests it moved some heavy elements' by next to nothing, and Bi's in Bi₂Se₃ by over half.", "We haven't compared a gradient at W with measurement, so the known error doesn't cover it."], "caution": "Some of these results are doubtful; see the notes after them.", "values": {"sites": {"Ta": {"Vzz_1e21_V_per_m2": 1.33, "asymmetry": 0.0, "isotope": "181Ta", "quadrupole_coupling_size_MHz": 102, "highest_NQR_line_MHz": 21.8}, "W": {"Vzz_1e21_V_per_m2": 3.93, "asymmetry": 0.0}, "Ru": {"Vzz_1e21_V_per_m2": -4.34, "asymmetry": 0.0, "Vzz_axis": "along c", "isotope": "101Ru", "quadrupole_coupling_size_MHz": 48.3, "highest_NQR_line_MHz": 14.5}}}, "structure": {"cell": {"a": 3.185, "c": 15.976}, "sites": [["Ta", "4e", 0, 0, 0.401], ["W", "4e", 0, 0, 0.2017], ["Ru", "2a", 0, 0, 0]], "relaxed_in": "r²SCAN", "starting_structure": "a calculated one from the Alexandria database"}, "ground_state": {"method": "r²SCAN", "program": "dft", "energy_above_hull_meV_per_atom": 23, "magnetic_order": "none"}, "notes_on_the_results": {"notes": ["By Löwdin's projections, Ru's d orbitals hold 7.32 electrons, and dxy + dx²−y² − (dxz + dyz)/2 − dz² is +0.04, with z along the axis of Vzz. These counts move charge from anions to cations, so they compare only between sites with like neighbours, and to about 0.03 electron. A positive imbalance makes Vzz more positive, but uneven p orbitals, which aren't counted, often outweigh it.", "At Ta and W, a coarser mesh of k-points may change the gradient by up to a quarter, or by 0.04 × 10²¹ V/m² where it is small."]}, "run_times": {"this_property": ["r²SCAN single point with electric field gradients, 2 runs (5 atoms): 17 s (2,304 k-points) and 30 s (5,400 k-points) on 4 vCPUs (AMD EPYC).", "r²SCAN single point (5 atoms, 1,024 k-points): 12 s on 4 vCPUs (AMD EPYC).", "Together these used 3.9 vCPU-minutes."]}}